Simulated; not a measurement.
{"formula": "C7H6AuCl3N2", "space_group": "Cc", "property": "Mössbauer parameters", "of": {"nucleus": "197Au"}, "method": {"name": "r²SCAN+rVV10", "program": "dft", "known_error": "Those of linear gold(I) were 11 to 38% too small, and those of square-planar gold(III) up to 1.9 mm/s off, most of all where the measured one is near zero."}, "notes": ["Spin–orbit coupling is left out, which can move the gradients at and beside Au. In our tests it moved some heavy elements' by next to nothing, and Bi's in Bi₂Se₃ by over half."], "caution": "The crystal's structure or ground state is in some doubt; see the notes after the results.", "structure": {"cell": {"a": 8.335, "b": 20.826, "c": 6.397, "beta": 114.71}, "sites": [["Au", "4a", -0.0022, 0.1967, 0.0025], ["C", "4a", 0.0514, 0.4824, 0.9576], ["C", "4a", 0.0943, 0.0391, 0.7873], ["C", "4a", 0.1148, 0.1044, 0.7598], ["C", "4a", 0.2395, 0.0008, 0.3504], ["C", "4a", 0.2781, 0.1302, 0.7942], ["C", "4a", 0.4047, 0.0248, 0.8893], ["C", "4a", 0.4239, 0.0906, 0.8597], ["N", "4a", 0.1664, 0.4459, 0.0129], ["N", "4a", 0.4665, 0.3533, 0.204], ["H", "4a", 0.0517, 0.3898, 0.3889], ["H", "4a", 0.2249, 0.0519, 0.3699], ["H", "4a", 0.2916, 0.1812, 0.7732], ["H", "4a", 0.3492, 0.3785, 0.1412], ["H", "4a", 0.4628, 0.3193, 0.0856], ["H", "4a", 0.4665, 0.4802, 0.2592], ["Cl", "4a", 0.0651, 0.2464, 0.3477], ["Cl", "4a", 0.0839, 0.286, 0.8653], ["Cl", "4a", 0.3951, 0.3911, 0.6272]], "relaxed_in": "r²SCAN+rVV10", "starting_structure": "a measured one from the Crystallography Open Database"}, "values": {"sites": {"Au": {"isomer_shift_mm_per_s": null, "quadrupole_splitting_mm_per_s": 0.83, "Vzz_1e21_V_per_m2": 7.6, "asymmetry": 0.46, "Vzz_axis": "at 81° to its shortest bond (to N)"}}}, "ground_state": {"method": "r²SCAN+rVV10", "program": "dft", "energy_above_hull_meV_per_atom": 261, "magnetic_order": "none"}, "notes_on_the_results": {"notes": ["The parameters are for atoms at rest. Velocities are for the γ ray of 77.3 keV. The splitting has the sign of eQVzz, for the ground level's tabulated quadrupole moment Q of +547 mb (Stone, IAEA, INDC(NDS)-0833, 2021).", "At Au the isomer shift comes out as +0.87 mm/s.", "By Löwdin's projections in the DFT code, Au's d orbitals hold 9.22 electrons, and dxy + dx²−y² − (dxz + dyz)/2 − dz² is −0.59, with z along the axis of Vzz. These counts move charge from anions to cations, so they compare only between sites with like neighbours, and to about 0.03 electron. A positive imbalance makes Vzz more positive, but uneven p orbitals, which aren't counted, often outweigh it.", "The isomer shift is against a source in Pt, from the density at the nucleus by a straight line that is fitted to the measured shifts of 12 sites. It misses those by nearly a fifth of their range, so the shift isn't given as a value.", "The remaining notes are on the crystal's structure and ground state.", "In our tests on crystals of molecules, so narrow a gap in r²SCAN+rVV10 was typically 25 to 40% narrower than HSE06's."]}, "run_times": {"this_property": ["r²SCAN+rVV10 single point with electric field gradients (38 atoms, 81 k-points): 2.0 min on 4 vCPUs (Intel Xeon).", "r²SCAN+rVV10 single point (38 atoms, 81 k-points): 24 s on 16 vCPUs (AMD EPYC).", "Together these used 14 vCPU-minutes."]}}